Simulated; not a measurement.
{"film": "amorphous In–Ga oxide (In:Ga = 2:1)", "defect": "a proton", "series": "Protons in whole cells of amorphous In–Ga–Zn oxides, from film to film", "method": "Plane-wave PAW DFT in our DFT code, at the one k-point (¼, ¼, ¼) and at the film's own fixed lattice. r²SCAN found the structures, with the middle of a smooth cutoff at 330 eV in the searches and then at 540 eV. HSE06, DD-PBE0 and HISS are single points at those structures, at 510 eV. DD-PBE0 has 1/ε∞ = 0.259 of exact exchange, by the film's calculated ε∞, and HISS is a double range-separated hybrid. An even number of electrons was relaxed without spin, and then tested for a lower magnetic state in r²SCAN, but not in the hybrids. \"HSE06, relaxed\" has each structure converged again in HSE06. The search alone was at the k-point (½, ½, ½). A site is named by the metals about its O in the perfect film. The proton was relaxed from three starts on every O, and from more on the lower ones, with no anneal of the film. The hydride was relaxed in holes throughout the cell, and again about the lowest. A minimum or a hop wasn't kept if its atoms that move over 0.5 Å are 20 or more, and form a chain across the cell, and so join their own images. A glass can relax for good when it's disturbed. So at low or limiting minima the defect was undone and the film relaxed, and any gain of over 0.05 eV was added back there, and at each minimum that is nearer to that film than to the first. That test can miss a gain, so a low site may still owe some of its depth to one. It can also find a gain that a form hadn't taken, which puts that form too high. At −1, H was also searched throughout the cell as a hydroxyl beside two electrons that metals trap, mostly by drawing two metals together as the O between them made way. That search was at (¼, ¼, ¼), and passed over any form whose undoing left the glass itself lower. Each such form has its own correction for images. It had no hops, so how fast it arises is unknown. The table's energies are r²SCAN single points at 540 eV on the search's structures. An O's lowest minimum may also be one that the search for hops came upon, and the low sites were searched hardest. The cell's lowest were relaxed again at 540 eV. A linear fit of ours, of the hybrids' energies to interatomic distances, then picked any further minima of charge +1 that a hybrid might put under the lowest, and up to three of those were converged too. One was passed over if it lay in another relaxed film, or if its own or a neighbour's undoing showed a gain in r²SCAN, or by that fit one of over half its depth in a hybrid. No value is the fit's. A formation energy has the Fermi level at the same method's conduction edge, with the atoms at rest, counts O from ½O₂ and H from ½H₂, and has Kumagai and Oba's correction for a charge's images, as the mean over the cell's converged structures at that charge. The level is the Fermi level at which the lowest forms that were found at the two charges tie, wherever they lie in the cell. It's counted from that edge, so one in the gap is negative. Lengths, charges and harmonic wavenumbers are r²SCAN's. In, Ga and Zn count as bonded to O within 2.65, 2.35 and 2.5 Å, and to H within 2.45, 2.2 and 2.25. A bond to O is broken or made if it passes that by 0.15 Å on both sides.", "film's_making": "The film is modelled by 8 cubic, periodic and stoichiometric cells of 180 atoms, with no surface and no hydrogen of their own. A learned potential cooled each from a melt, at 10 K/ps from 1,900 to 700 K, at no pressure. r²SCAN relaxed the cells to zero pressure, though a cube keeps a shear stress of about 1 GPa, and aged them: it put a vacancy (neutral, and +2) or a proton at each O, or a hydride beside each metal atom, relaxed, undid that and relaxed again, and kept any form that was over 0.04 eV lower with no O–O or metal–metal bond. A wider search can still find lower ones. A sputtered or ALD film isn't made so, and its structure may differ.", "known_errors": "In six cells of different compositions, r²SCAN's search for the proton went on with more starts at every O and about 70% more hops, which lowered the lowest site in one, by 0.06 eV. An anneal by a learned potential, of 32 ps at up to 900 K, then led to a deeper site in two, by 0.12 and 0.18 eV (9 and 15% of the long-range barrier), or in all six, by up to 0.5, if changes that span the cell count. None of those cells was of lowered density. Some of a site's depth in a hybrid may be a gain of the film's that r²SCAN lacks. The remaining tests were of defects at single sites in such films. Forms in five compositions were relaxed again in cells eight times as large, in r²SCAN at the lower cutoff and with no new search. Some bare vacancies then gave their electrons to the band, and fell by 0.4 to 1.5 eV (30% of r²SCAN's gap or more), so the small cell can hold forms that a film wouldn't. They were all three neutral ones whose filled level lay within 0.3 eV of the conduction edge, three of 13 from there to 0.7, and seven of nine at +1 within 0.6, but none of 13 deeper forms. With electrons kept at the defect, 39 levels moved by 0.05 eV (root mean square; 4% of that gap), and 81 formation energies by 0.06, but 20 others, in which more than five atoms move over 0.5 Å, by 0.18 (15%). At the same structures, 16 r²SCAN levels differed in VASP by 0.04 eV, and 40 formation energies by 0.07 (root mean squares; 3 and 5% of the gap). From each method's conduction edge, 29 levels lay on average 0.57 eV higher in r²SCAN than in the RPA with G₀W₀'s edge, and 0.40 higher in HSE06 (19 and 14% of G₀W₀'s gap). DD-PBE0's and HISS's differed from the RPA's by 2 and 5% of it (root mean squares), though their gaps are 17% wider. Those tests were made before the hydroxyl was searched at −1. With about twice the starts its energy stayed within 0.05 eV at 17 of 24 sites, fell at six, by up to 0.3 eV (about 25% of r²SCAN's gap), and rose at one, by 0.4. A site then also starts from the whole cell's other minima, which lowered about one in eight, by a median of 0.3 eV and up to 1.2. Others may be missed by as much. In cells eight times as large, 20 forms with two electrons trapped beside one H were relaxed again too. Five of the nine whose filled level lay over r²SCAN's conduction edge or within 0.3 eV of it gave them to the band, but none of 11 deeper ones. With their electrons kept, their levels moved by 0.05 eV (root mean square; 3% of r²SCAN's gap). With the hydroxyl, 13 r²SCAN levels differed in VASP by 0.02 eV (2% of the gap), and 11 lay on average 0.57 eV over the RPA's, HSE06's 0.36 over, DD-PBE0's 0.04 under and HISS's 0.06 over (19, 12, 1 and 2% of G₀W₀'s gap). The correction for images puts its whole charge at the H, which by a model of two point charges lowers its level by about 0.02 eV.", "lab_check": "We found no measured thermodynamic level or formation energy of this defect in an amorphous film, so those and their trends with composition are unchecked. r²SCAN and HSE06 make H a shallow donor in crystalline ZnO, In₂O₃ and β-Ga₂O₃, as H or muonium is observed to be, while DD-PBE0 and HISS put its (+1/−1) level 0.3 eV under β-Ga₂O₃'s conduction edge. In dense amorphous InGaZnO₄ each method makes the lowest H⁺ stabler than the lowest H⁻ up to the conduction edge, in all eight cells, and in HSE06 no neutral atom was stable at any of 58 sites, as measured carriers and muons imply. A hydroxyl beside two trapped electrons, which was searched after that check, is stabler than the cell's lowest H⁺ at the edge in one of them in DD-PBE0 and HISS, and in none in r²SCAN or HSE06. With no bar set, H⁻'s filled level there (at the 50 or so sites where it stood out from the valence band) was on average 27% shallower in HSE06 than a measured state that grows with H but may be OH's, and 3 to 6% deeper in HISS and DD-PBE0. Five of hydrogen's harmonic wavenumbers in crystalline ZnO and In₂O₃ were 5.3% from measured ones in r²SCAN (root mean square, with the stretches' anharmonicity taken out), which just misses our bar of 5%. HSE06's gap of amorphous InGaZnO₄ is 21% under measured ones, and DD-PBE0's and HISS's are 8 to 9% over.", "cell": {"name": "cell 5", "atoms": "In48 Ga24 O108", "side_Å": 13.2, "film's_density_g/cm³": 6.44, "defects_per_cm³": "4e+20"}, "table_in_r²SCAN": {"columns": "the O and its metals; and at its lowest minimum, H's distances to that O and to the next in Å, the furthest move of an atom of the film in Å, and the energy. Energies are in eV, over the table's lowest.", "rows": ["72 In3Ga 1.032 1.57 0.7 0.50", "73 In2Ga 0.998 1.65 0.6 0.40", "74 In3Ga 0.993 1.75 0.5 1.55", "75 In4 1.007 1.64 1.4 0.74", "76 In3 0.979 1.95 0.6 0.29", "77 In4 0.969 2.02 0.4 0.73", "78 In2Ga 0.989 1.82 0.7 1.06", "79 In3Ga 1.010 1.53 0.6 0.59", "80 InGa2 0.977 2.24 0.3 0.85", "81 In3 0.982 1.99 0.7 0.36", "82 In2Ga2 1.002 1.53 0.6 0.31", "83 In3Ga 1.045 1.42 0.8 0.89", "84 In4 1.013 1.47 0.8 0.42", "85 In4 0.979 1.94 0.7 1.25", "86 In2Ga 0.979 2.19 0.5 1.37", "87 In4 1.014 1.66 0.6 0.78", "88 In2Ga2 1.029 1.47 0.7 0.79", "89 In2Ga 0.975 2.09 0.8 0.50", "90 In3Ga 0.980 1.98 0.6 0.88", "91 In2Ga 0.979 1.79 0.6 1.20", "92 In2Ga 0.976 1.91 0.2 1.15", "93 In2Ga 0.970 2.47 0.3 1.69", "94 InGa2 1.008 1.64 0.6 0.38", "95 In3Ga 1.027 1.58 0.5 0.50", "97 In3Ga 1.004 1.63 0.4 0.87", "98 Ga3 1.013 1.54 0.7 0.62", "99 In3Ga 0.986 1.92 0.8 0.61", "100 In4 1.021 1.52 0.5 1.35", "101 In3 1.052 1.42 0.7 0.67", "102 In4 0.987 1.72 0.4 1.75", "103 In2Ga 1.027 1.59 0.4 0.74", "104 In2Ga 1.010 1.62 0.7 0.39", "105 In3Ga 0.983 1.76 0.6 0.98", "106 In3Ga 1.007 1.58 0.5 0.88", "107 In3Ga 0.976 2.05 0.6 1.00", "108 In4 0.968 2.31 1.2 0.88", "109 InGa2 0.991 1.72 0.4 0.51", "110 In2Ga 0.978 2.38 0.4 0.83", "111 In3Ga 0.972 1.91 0.6 0.43", "112 In3 0.976 2.25 0.6 0.68", "113 In2Ga 1.002 1.71 0.6 0.84", "114 In2Ga 0.988 2.03 0.4 1.03", "115 InGa2 0.989 1.99 0.4 0.84", "117 In2Ga2 1.005 1.59 0.9 0.92", "118 InGa2 0.972 2.27 0.6 0.83", "119 InGa2 0.990 1.80 0.6 0.33", "120 In3Ga 0.982 1.88 0.5 1.27", "121 In2Ga 0.973 2.00 0.6 0.83", "122 Ga3 0.993 1.88 0.4 2.06", "123 In4 0.972 2.45 0.9 0.97", "124 In2Ga 1.051 1.41 0.9 0.73", "125 In3Ga 1.014 1.64 0.6 1.53", "127 In3Ga 1.035 1.61 0.6 1.67", "128 In2Ga 0.985 2.15 0.4 1.17", "129 In2Ga2 0.976 2.09 0.7 0.62", "130 In3Ga 0.982 1.82 0.7 0.68", "131 In3Ga 0.995 1.70 0.8 1.51", "132 In2Ga 0.975 2.18 0.6 0.89", "133 In3Ga 1.003 1.67 0.8 0.78", "134 In4 1.024 1.53 0.9 0.58", "135 In3Ga 0.987 1.77 0.9 1.50", "136 In2Ga2 0.975 2.02 0.6 0.74", "137 In3Ga 0.982 1.90 0.7 0.58", "139 In3Ga 1.005 1.60 0.4 1.04", "143 In3Ga 1.015 1.56 0.8 0.71", "144 In3Ga 1.007 1.75 0.6 0.95", "145 In2Ga 0.971 2.00 0.2 0.83", "146 InGa2 1.007 1.71 0.5 0.54", "147 In3 0.974 2.10 0.7 0.51", "148 In3 0.974 2.24 0.7 0.59", "149 In4 0.991 1.81 1.2 1.19", "150 In3Ga 0.995 1.75 1.5 0.74", "151 In2Ga 1.015 1.52 0.8 0.06", "152 In3Ga 0.976 2.12 0.7 0.84", "154 In2Ga 0.968 2.29 0.5 0.74", "155 In3Ga 0.992 1.59 1.3 0.18", "156 In2Ga 0.971 2.16 0.6 0.43", "157 InGa2 0.973 2.37 0.5 0.54", "158 In2Ga2 1.034 1.47 0.8 0.73", "159 In3Ga 0.991 1.62 0.8 1.01", "160 InGa2 0.971 2.60 0.5 0.61", "161 In3 0.971 2.20 0.4 0.00", "162 In3Ga 0.976 2.28 0.3 1.36", "163 In2Ga 1.026 1.52 0.7 0.28", "164 In3Ga 0.973 2.12 0.7 0.84", "165 InGa2 0.974 2.23 0.2 0.46", "166 In3Ga 0.994 1.86 0.7 1.43", "167 In2Ga 1.014 1.55 0.6 0.43", "168 In3 0.972 2.19 1.3 0.31", "169 InGa2 1.006 1.59 0.6 0.05", "170 InGa2 0.988 1.86 1.2 0.07", "171 In3Ga 0.972 2.20 1.5 0.80", "172 In3Ga 1.034 1.45 0.7 1.59", "173 In2Ga 0.969 2.40 0.8 0.53", "174 In2Ga2 0.970 2.10 0.7 1.18", "175 In3Ga 1.002 1.64 0.7 0.27", "176 In4 0.992 1.65 0.7 0.96", "177 In3Ga 0.997 1.76 0.5 0.57", "178 In4 1.025 1.58 0.5 0.85", "179 In2Ga 0.995 1.74 0.5 0.32"], "mean_eV": 0.82, "standard_deviation_eV": 0.41, "mean_by_metals_eV": {"In3": "0.43 at 8 sites", "InGa2": "0.50 at 12 sites", "In2Ga": "0.77 at 24 sites", "In2Ga2": "0.82 at 8 sites", "In3Ga": "0.94 at 36 sites", "In4": "0.99 at 15 sites"}}, "O_on_which_no_minimum_was_kept": {"In3Ga": 1, "In2Ga2": 1, "InGa2": 1}, "cell's_gap_eV": {"r²SCAN": 1.41}, "lowest_at_charge_+1": [{"site": "O 161 (In3)", "its_metals_in_the_perfect_film_(and_how_many_O_each_has)": "In at 2.07 Å (5 O), In at 2.08 Å (5 O), In at 2.24 Å (6 O)", "hydrogen_is": "a hydroxyl", "hydrogen": [{"nearest_O_Å": 0.971, "next_O_Å": 2.19, "between_those_O_Å": 3.05, "nearest_O's_metals": "In at 2.23 Å (6 O), In at 2.26 Å (5 O)", "Bader_charge_e": 0.57}], "H's_wavenumbers_cm⁻¹": [3657, 1002, 516], "film's_change": {"furthest_move": "O by 0.41 Å", "bonds_broken": "1 In–O", "bonds_made": "1 In–O"}, "atoms_within_3.5_Å_xyz": "H 0.00 0.00 0.00; O -0.28 -0.15 -0.92; O -0.54 0.75 1.99; O 2.21 0.44 1.07; In -0.99 1.92 -1.41; In 0.06 -2.38 -1.03; O 0.65 -2.32 0.98; In 1.02 -0.61 2.48; Ga -2.18 -0.07 1.69; O -2.68 1.14 0.30; O 0.51 2.92 -0.34; Ga 2.13 2.12 0.00; O 1.93 -1.75 -1.74; O -2.35 -1.81 1.07; O 2.75 1.07 -1.45; In 1.60 -0.07 -2.95; O -0.10 1.00 -3.34", "formation_energy_eV": {"r²SCAN": -1.36}}, {"site": "O 169 (InGa2)", "its_metals_in_the_perfect_film_(and_how_many_O_each_has)": "Ga at 1.84 Å (5 O), Ga at 1.84 Å (5 O), In at 2.26 Å (6 O)", "hydrogen_is": "a hydroxyl", "hydrogen": [{"nearest_O_Å": 1.006, "next_O_Å": 1.59, "between_those_O_Å": 2.58, "nearest_O's_metals": "Ga at 1.86 Å (5 O), Ga at 1.94 Å (6 O)", "Bader_charge_e": 0.63}], "H's_wavenumbers_cm⁻¹": [2877, 1305, 937], "film's_change": {"furthest_move": "O by 0.58 Å", "move_over_0.5_Å": "2 O", "bonds_broken": "1 In–O", "bonds_made": "1 In–O and 1 Ga–O"}, "atoms_within_3.5_Å_xyz": "H 0.00 0.00 0.00; O 0.77 -0.65 0.01; O -1.24 0.93 0.33; Ga 0.08 -2.31 0.53; Ga 2.45 0.15 0.55; In 0.17 2.22 1.45; O -1.69 -2.06 -0.15; O -0.75 -1.52 2.19; O 1.90 2.01 -0.03; In -2.45 -0.58 1.34; O 1.61 0.70 2.29; Ga -2.56 1.21 -0.98; O 2.78 -0.06 -1.52; In -1.32 -1.88 -2.23; O -0.07 1.95 -2.58; O 0.42 -2.90 -1.43; Ga 0.28 -0.42 3.33; O 0.01 -0.79 -3.35; In 1.94 1.62 -2.36; O -2.54 -0.02 -2.35", "formation_energy_eV": {"r²SCAN": -1.31}}, {"site": "O 170 (InGa2)", "its_metals_in_the_perfect_film_(and_how_many_O_each_has)": "Ga at 1.92 Å (5 O), Ga at 1.94 Å (4 O), In at 2.06 Å (5 O)", "hydrogen_is": "a hydroxyl", "hydrogen": [{"nearest_O_Å": 0.987, "next_O_Å": 1.86, "between_those_O_Å": 2.8, "nearest_O's_metals": "Ga at 1.90 Å (5 O), In at 2.08 Å (5 O)", "Bader_charge_e": 0.63}], "H's_wavenumbers_cm⁻¹": [3304, 1116, 746], "film's_change": {"furthest_move": "Ga by 1.23 Å", "move_over_0.5_Å": "1 Ga and 3 O", "bonds_broken": "2 In–O and 1 Ga–O", "bonds_made": "1 In–O and 1 Ga–O"}, "formation_energy_eV": {"r²SCAN": -1.3}}], "lowest_H⁻_at_charge_−1,_from_177_starts": [{"hydrogen_is": "H on metal", "hydrogen": [{"nearest_O_Å": 2.469, "its_metals": "In at 1.96 Å (5 O), In at 1.98 Å (5 O), In at 2.31 Å (4 O)", "Bader_charge_e": -0.49}], "H's_wavenumbers_cm⁻¹": [1228, 1098, 845], "film's_change": {"furthest_move": "O by 0.61 Å", "move_over_0.5_Å": "1 O", "bonds_broken": "1 In–O", "bonds_made": "1 In–O"}, "atoms_within_3.5_Å_xyz": "H 0.00 0.00 0.00; In 0.71 -1.83 -0.12; In -0.23 0.63 1.86; In -2.14 -0.44 -0.74; O -1.44 1.44 -1.39; O 1.74 1.36 1.35; O -2.15 -0.38 1.40; O 0.19 -1.60 2.04; O 0.90 -1.00 -2.28; O -1.17 -2.20 -0.99; O 1.76 1.62 -1.45; O 2.68 -1.41 0.23; In 0.17 1.25 -2.79; In 3.04 0.56 -0.11; In 1.00 2.97 0.11; O -0.61 2.67 1.60; Ga -1.55 -2.29 2.09", "formation_energy_eV": {"r²SCAN": 1.11}}, {"hydrogen_is": "H on metal", "hydrogen": [{"nearest_O_Å": 2.658, "its_metals": "In at 1.74 Å (4 O)", "Bader_charge_e": -0.36}], "H's_wavenumbers_cm⁻¹": [1704, 639, 489], "film's_change": {"furthest_move": "O by 1.82 Å", "move_over_0.5_Å": "4 O and 1 In", "bonds_broken": "3 In–O", "bonds_made": "2 In–O and 2 Ga–O"}, "atoms_within_3.5_Å_xyz": "H 0.00 0.00 0.00; In 0.76 -1.49 0.49; O 1.45 2.21 0.33; In 2.27 0.95 -1.18; O 2.75 -0.75 -0.07; O -1.11 -2.69 -0.16; O -0.25 -1.04 -2.72; O 0.72 1.63 -2.32; O -1.93 2.26 -0.74; In -1.15 0.91 -2.71; O -1.62 -0.89 2.63; O 1.40 -1.42 2.52; O -3.20 -0.68 0.02; In -0.34 3.24 0.43; O -1.88 2.09 1.90", "formation_energy_eV": {"r²SCAN": 1.19}}], "level_(+1/−1)_with_H⁻_alone_at_−1,_from_the_conduction_edge_eV": {"r²SCAN": 1.24}, "methods_agree_on_its_sign": true, "lowest_hydroxyls_beside_two_trapped_electrons_at_charge_−1,_from_364_starts": [{"hydrogen_is": "a hydroxyl", "hydrogen": [{"nearest_O_Å": 1.003, "next_O_Å": 1.59, "between_those_O_Å": 2.58, "nearest_O's_metals": "Ga at 1.90 Å (4 O), In at 2.20 Å (5 O)", "Bader_charge_e": 0.62}], "trapped_electrons": {"of_the_highest_filled_level": "In with 5 O has 20% (and gains 0.53 e), In with 4 O has 18% (and gains 0.52 e)", "closest_of_those_metals": "In–In at 2.87 Å, against 3.84 in the perfect film"}, "H's_wavenumbers_cm⁻¹": [2937, 1238, 985], "film's_change": {"furthest_move": "O by 2.10 Å", "move_over_0.5_Å": "3 O, 2 Ga and 2 In", "bonds_broken": "6 In–O and 2 Ga–O", "bonds_made": "2 In–O and 2 Ga–O"}, "atoms_within_3.5_Å_xyz": "H 0.00 0.00 0.00; O -0.39 0.62 -0.68; O 0.72 -1.16 0.81; Ga -0.16 -0.34 -2.31; O -2.03 0.14 1.49; In 0.80 2.45 -0.43; Ga 2.42 -0.56 1.01; O 2.57 1.12 0.15; O 1.32 -1.44 -2.02; In -0.77 -1.36 2.39; O -1.40 -1.69 -1.83; In -2.72 -0.95 -0.19; In 0.15 -2.83 -0.61; O -1.51 -2.62 0.79; O 0.29 2.43 1.97; Ga -1.47 1.77 2.20; O 1.53 1.67 -2.38", "formation_energy_eV": {"r²SCAN": 0.77}, "notes": ["The film doesn't go back once this form is undone, but in r²SCAN stays 1.13 eV over where it began, which could hide a gain of its own."]}, {"hydrogen_is": "a hydroxyl", "hydrogen": [{"nearest_O_Å": 0.973, "next_O_Å": 2.14, "between_those_O_Å": 3.11, "nearest_O's_metals": "In at 2.17 Å (6 O), In at 2.19 Å (5 O)", "Bader_charge_e": 0.58}], "trapped_electrons": {"of_the_highest_filled_level": "In with 4 O has 30% (and gains 0.87 e), In with 6 O has 7% (and gains 0.20 e)", "closest_of_those_metals": "In–In at 3.05 Å, against 3.49 in the perfect film"}, "H's_wavenumbers_cm⁻¹": [3594, 1102, 471], "film's_change": {"furthest_move": "O by 1.65 Å", "move_over_0.5_Å": "4 O and 1 In", "bonds_broken": "5 In–O", "bonds_made": "4 In–O"}, "atoms_within_3.5_Å_xyz": "H 0.00 0.00 0.00; O 0.92 0.30 0.11; O -2.02 -0.62 -0.33; In 1.91 -1.64 -0.01; In 0.77 2.47 -0.03; O -0.65 -0.98 2.39; O -0.06 -2.67 -0.27; O -0.95 1.96 1.58; In -2.50 1.33 0.18; O -1.12 2.45 -0.93; Ga -0.42 0.77 2.93; In -1.74 -2.33 1.05; O 1.79 2.01 -1.90; Ga -2.43 -0.95 -2.12; In 0.07 0.75 -3.36; O 1.77 -2.00 -2.20", "formation_energy_eV": {"r²SCAN": 0.72}, "notes": ["Here, in r²SCAN, the highest filled level lies over the conduction edge or within 0.3 eV of it, so in a larger cell the band may take its electrons."]}, {"hydrogen_is": "a hydroxyl", "hydrogen": [{"nearest_O_Å": 1.055, "next_O_Å": 1.35, "between_those_O_Å": 2.4, "nearest_O's_metals": "In at 2.12 Å (5 O), In at 2.21 Å (6 O), In at 2.25 Å (4 O)"}], "trapped_electrons": {"of_the_highest_filled_level": "In with 4 O has 20% (and gains 0.57 e), In with 5 O has 12% (and gains 0.41 e)", "closest_of_those_metals": "In–In at 2.80 Å, against 3.70 in the perfect film"}, "H's_wavenumbers_cm⁻¹": [2038, 1179, 1154], "film's_change": {"furthest_move": "O by 2.20 Å", "move_over_0.5_Å": "3 O and 2 In", "bonds_broken": "4 In–O", "bonds_made": "5 In–O"}, "atoms_within_3.5_Å_xyz": "H 0.00 0.00 0.00; O 0.11 -0.91 0.53; O -0.02 1.22 -0.58; In 1.06 0.42 -2.18; In 0.31 -0.16 2.60; In 1.50 2.18 0.77; In -1.72 -2.20 0.31; O 1.68 -1.90 -1.53; In 1.44 -2.55 0.61; O -0.05 1.88 2.35; O 2.33 0.56 1.86; In -1.53 2.63 -0.53; O -1.58 -1.30 2.38; O 2.92 0.64 -1.12; O -3.27 -1.11 -0.48", "formation_energy_eV": {"r²SCAN": 0.96}, "notes": ["Here, in r²SCAN, the highest filled level lies over the conduction edge or within 0.3 eV of it, so in a larger cell the band may take its electrons.", "The film doesn't go back once this form is undone, but in r²SCAN stays 1.20 eV over where it began, which could hide a gain of its own."]}], "that_level_with_the_lower_of_H⁻_and_a_hydroxyl_beside_two_trapped_electrons_eV": {"r²SCAN": 1.04}, "methods_agree_on_that_one's_sign": true, "note_on_it": "In r²SCAN it rests on a shallow trap, whose electrons the band may take in a larger cell.", "notes": ["The defect was undone at 106 minima of charge +1, and the film gained under 0.05 eV at each."], "run_times": ["rough r²SCAN relaxations of a search, in our DFT code, 181 runs (180 to 181 atoms): 75 to 3,159 s each on 4 vCPUs (AMD EPYC, AMD EPYC 9755, Intel Xeon).", "r²SCAN single points at the search's sites, with the search for lower states, in our DFT code, 5 runs (181 atoms): 2,376 to 16,837 s each on 8 vCPUs (AMD EPYC, Intel Xeon).", "r²SCAN relaxation and single point, in our DFT code, 16 runs (180 to 181 atoms): 198 to 1,098 s each on 8 vCPUs (AMD EPYC, AMD EPYC 9755, Intel Xeon).", "single points in HSE06, DD-PBE0, HISS, with the search for lower states, in our DFT code, 24 runs (181 atoms): 40 to 73 s each on one H100.", "HSE06 relaxation and single point, in our DFT code, 12 runs (181 atoms): 24 to 33 s each on one H100.", "single points in HSE06, DD-PBE0, HISS, with the search for lower states, in our DFT code (180 atoms): 40 s on one H200.", "HSE06 relaxation and single point, in our DFT code (180 atoms): 22 s on one H200.", "rough r²SCAN relaxations of a search, in our DFT code (180 atoms): 73 s on 8 vCPUs (AMD EPYC).", "single points in r²SCAN, HSE06, DD-PBE0, HISS, with the search for lower states, in our DFT code (180 atoms): 133 s on one H200.", "single points in HSE06, with the search for lower states, in our DFT code (180 atoms): 39 s on one H200.", "the whole cell's rough r²SCAN force constants, by finite differences, in our DFT code, 17 runs (181 atoms): 151 to 209 s each on one H100.", "r²SCAN saddle search and single point, in our DFT code, 13 runs (181 atoms): 223 to 1,411 s each on 8 vCPUs (AMD EPYC, Intel Xeon).", "HSE06 saddle search and single point, in our DFT code, 12 runs (181 atoms): 33 to 84 s each on one H100.", "the whole cell's rough r²SCAN force constants, by finite differences, in our DFT code, 3 runs (181 atoms): 9,622 to 10,831 s each on 4 vCPUs (AMD EPYC).", "single points in HSE06, DD-PBE0, HISS, with the search for lower states, in our DFT code (181 atoms): 2,268 s on 16 vCPUs (Intel Xeon).", "HSE06 saddle search and single point, in our DFT code (181 atoms): 1,004 s on 16 vCPUs (Intel Xeon).", "the molecule H₂ in each method, in our DFT code (2 atoms): 61 s on one H200.", "r²SCAN force constants by finite differences, in our DFT code, 12 runs (181 atoms): 384 to 1,189 s each on 8 vCPUs (AMD EPYC, AMD EPYC 9755, Intel Xeon)."]}